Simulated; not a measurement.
{"formula": "RbTl2Br3", "space_group": "Immm", "property": "refractive index and optical absorption", "method": {"name": "r²SCAN+rVV10 by independent particles, moved to HSE06's gap, without excitons, local fields, phonons or spin–orbit coupling", "program": "dft", "known_error": "In our tests on 54 crystals with direct gaps over 1.2 eV, it missed the refractive index measured below the gap by 3% on average, while Abbe numbers were about a quarter too high, and absorption near the edge was often only half the measured."}, "notes": ["If p, d or f levels of Tl form a band edge, spin–orbit coupling mixes them, which can brighten a weak or forbidden transition, though not one that parity forbids, and can shrink the spread between polarisations.", "The onsets share the error of HSE06's gap. In our tests on ten halides of Tl or Pb, HSE06 without spin–orbit coupling missed the measured gap by 0.3 eV on average, either way.", "In our tests on five halides of Tl or Pb, HSE06's gap with the coupling was 0.4 to 1.0 eV narrower than the measured one.", "Coordinates of k are in the reciprocal axes of the conventional cell.", "The remaining notes are on the crystal's structure and ground state.", "Without spin–orbit coupling, the gap in r²SCAN+rVV10 of a halide of Tl or Pb is typically about 10% too narrow.", "With spin–orbit coupling a gap in r²SCAN+rVV10 is usually too narrow, so it needn't be nearer the real one than the gap without."], "caution": "Some of these results are doubtful; see the notes after them.", "values": {"refractive_index_at_long_wavelengths": 1.99, "electronic_permittivity": 3.95, "refractive_index_at_589_nm": 2.07, "refractive_index_at_589_nm_by_polarisation": {"along a": 2.06, "along b": 2.1, "along c": 2.05}, "birefringence_at_long_wavelengths": 0.027, "birefringence_at_589_nm": 0.04, "abbe_number": 16, "onset_of_direct_absorption_at_1_per_μm_eV": 3.72, "onset_above_band_gap_eV": 0.06, "onset_of_direct_absorption_at_10_per_μm_eV": 4.16, "direct_absorption_at_589_nm_per_μm": 0, "efficiency_of_an_ideal_solar_cell_0.5_μm_thick_by_direct_absorption_percent": 0.5}, "structure": {"cell": {"a": 4.723, "b": 6.674, "c": 14.18}, "sites": [["Rb", "2a", 0, 0, 0], ["Tl", "4i", 0, 0, 0.3341], ["Br", "2d", 0.5, 0, 0.5], ["Br", "4j", 0.5, 0, 0.1713]], "relaxed_in": "r²SCAN+rVV10", "starting_structure": "a calculated one from the Alexandria database"}, "ground_state": {"method": "r²SCAN+rVV10", "program": "dft", "energy_above_hull_meV_per_atom": 25, "magnetic_order": "none"}, "notes_on_the_results": {"notes": ["Every transition is moved up by 0.46 eV, which makes the least direct gap 3.67 eV, as in HSE06. That is also its band gap, to within 0.02 eV.", "The transition across r²SCAN+rVV10's least direct gap, at a point near k = (0, 0.51, 0), is weak: its Kane energy 2|p|²/m is 0.80 eV, as a mean over polarisations (0.00 along a, 0.00 along b and 2.4 along c). The first transition at that point whose mean Kane energy is 1 eV or more lies 0.43 eV higher.", "Some polarisation reaches 1 per μm at 3.68 eV, and at 3.80 eV all of them do, a spread of 0.12 eV. By axis, it is first reached at 3.80 eV along a, 3.74 eV along b and 3.68 eV along c.", "Up to 11 eV, the mean ε₂, smoothed by 0.1 eV, has peaks of 7.8 at 5.8 eV, 3.7 at 7.4 eV, 3.0 at 9.0 eV and 3.2 at 10.4 eV.", "Spin–orbit coupling, which is left out, narrows the least direct gap by 0.30 eV, and may move the onsets by as much."]}, "run_times": {"this_property": ["HSE06 single point with band energies, 2 runs (6 atoms, 32 k-points): 11 s (bands at 1 k-point) and 13 s (bands at 4 k-points) on 16 vCPUs (Intel Xeon).", "r²SCAN+rVV10 single point with independent-particle optics (6 atoms, 72 k-points, 67 bands, k·p interpolation between the k-points): 46 s on 4 vCPUs (Intel Xeon).", "r²SCAN+rVV10 single point with independent-particle optics (6 atoms, 72 k-points, 1 k-point for the optics, 16 empty bands): 21 s on 4 vCPUs (Intel Xeon).", "Together these used 11 vCPU-minutes."]}}